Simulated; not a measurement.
{"fragment": "BH2", "formula": "BH2", "face": "Cu(111)", "about": "Part of a network of reactions for the thermal atomic layer deposition of Cu on itself. The slab was cut from the crystal at rev-vdW-DF2's lattice (a = 3.608 Å), and is 6.2 Å thick, with its lowest 50% of atoms held. In rev-vdW-DF2's tests of this slab with Cl, CO and an adatom, a finer k-mesh than the energies' moved an energy of adsorption by up to 0.02 eV (1.4%), a wider cell (where the site was the same) by 0.03 eV (2.2%), and more held layers by 0.04 eV (3.0%), where the percentages are of those energies' mean size.", "method": "Plane-wave PAW DFT. rev-vdW-DF2 made the structures and vibrations, from starts that learned potentials proposed, and r²SCAN+rVV10, optB88-vdW and RPBE are single points on those structures. optB88-vdW is close kin to rev-vdW-DF2, so their agreement shows little, and RPBE has no dispersion, so it binds large fragments too weakly. A star marks what is adsorbed. Each fragment is alone in its cell on a clean face, where a film that grows is crowded and rough. Energies are electronic, with no zero-point energy unless they say so. The slab is Cu64, with its lowest 32 atoms held, in a cell of 0.90 nm² by 22.5 Å, with a dipole correction. Its k-mesh is 2×2 shifted for structures and 4×4 shifted for energies, which are extrapolated from a Gaussian smearing of 0.2 eV. Each energy had a search for lower electronic states. rev-vdW-DF2's also tested for a magnet, and the other methods have spin only where it found one. Free molecules and solids were relaxed in rev-vdW-DF2 too, in cells and meshes of their own, and each method has one cutoff for them and the slab. Atoms count as bonded within 1.22 times the sum of their covalent radii plus 0.1 Å, and hollows of different stacking aren't told apart. Wavenumbers are with the slab held still, so by the reduced mass the stretch of a bond to one of its atoms is too low, by up to about half where that atom is much the lighter.", "search": "The learned potential PET-MAD relaxed 32 starts, which were made by docking it at random sites. It then tried 16 changes to the lowest. Another learned potential relaxed 96 more starts. DFT relaxed 2 of the proposed structures.", "known_errors": ["Against 9 binding energies of H, O and small molecules on Ru, Rh and Ir, derived from measurements, the mean absolute error was 0.33 eV (29% of the mean size) in rev-vdW-DF2, 0.49 (43%) in r²SCAN+rVV10, 0.33 (29%) in optB88-vdW and 0.29 (25%) in RPBE. In rev-vdW-DF2, all of them were too strong. RPBE's error is mostly that of NH₃ and two alkanes, which it binds too weakly or not at all. In rev-vdW-DF2, 7 differences between them of over 0.2 eV (0.61 on average) were 25% off, and 100% had the right sign. So rev-vdW-DF2 missed our pass mark (0.2 eV and 25%, with differences under 50% off and 85% right in sign). Trends between faces are barely tested. No measured case had a halogen, a precursor or a large ligand, or was on Mo or a compound.", "A random 75 early fragments were searched again, about three times as hard and from another seed. In rev-vdW-DF2 that found a state over 0.1 eV lower (3% of a mean formation energy) in 6 of them, by at most 0.8 eV. The larger ones among them had had about 50 to 65 starts on PET-MAD, where later ones have 112."], "formation_energy_eV": {"reaction": "BH3(g) → BH2* + 0.5 H2(g)", "rev-vdW-DF2": -0.76, "r²SCAN+rVV10": -0.98, "optB88-vdW": -0.64, "RPBE": -0.36, "range": "0.62 eV, 91% of their mean size (0.34 eV without RPBE)", "signs": "agree"}, "in_rev-vdW-DF2": {"bonded": "B to 3 Cu; H to 1 Cu", "bonds_to_the_slab_Å": {"B1–Cu(s)": [2.03, 2.11, 2.12], "H2–Cu(s)": [1.74]}, "own_bonds_Å": {"B1–H2": 1.27, "B1–H3": 1.2}, "bader_charge_e": -0.2, "bader_charges_e": {"B1": 0.84, "H2": -0.5, "H3": -0.54}, "work_function_eV": {"clean": 5.02, "with_it": 5.05}, "d_band_centre_of_the_bonded_atoms_when_clean_eV": -2.44, "largest_move_of_a_slab_atom_Å": 0.08, "wavenumbers_cm-1": "172 296 331 443 533 553 1203 2011 2537", "poses_and_their_eV_above_it_on_the_structures_mesh": [["B to 3 Cu; H to 1 Cu", 0.0], ["B to 3 Cu; H to 1 Cu", 0.02]], "structure_Å": "B1 0.00 0.00 1.50; H2 1.07 0.63 1.80; H3 -0.56 -0.31 2.52; Cu(s) -0.10 -1.51 0.04; Cu(s) -1.37 0.70 0.05; Cu(s) 1.23 0.73 0.07"}, "run_times": ["a search for a fragment's poses with the learned potential PET-MAD (67 atoms): 107 s on 16 vCPUs (AMD EPYC).", "relaxations with a learned potential, and not DFT (67 atoms): 10 s on one shared H100.", "rev-vdW-DF2 relaxation of a slab, 3 runs (64 to 67 atoms): 33 to 48 s each on 16 vCPUs (AMD EPYC).", "rev-vdW-DF2 single point on a slab, with a search for lower electronic states, 3 runs (64 to 67 atoms): 61 to 689 s each on 16 vCPUs (AMD EPYC, Intel Xeon).", "r²SCAN+rVV10 single point on a slab, with a search for lower electronic states, 2 runs (64 to 67 atoms): 156 to 327 s each on 16 vCPUs (AMD EPYC, Intel Xeon).", "optB88-vdW single point on a slab, with a search for lower electronic states, 2 runs (64 to 67 atoms): 43 to 51 s each on 16 vCPUs (AMD EPYC).", "RPBE single point on a slab, with a search for lower electronic states, 2 runs (64 to 67 atoms): 42 to 52 s each on 16 vCPUs (AMD EPYC).", "rev-vdW-DF2 force constants of an adsorbate by finite differences in the DFT code (67 atoms): 227 s on 16 vCPUs (AMD EPYC)."]}